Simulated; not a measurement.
{"formula": "HfTe5", "space_group": "Cmcm", "property": "lattice thermal conductivity", "of": {"temperature_K": 300}, "method": {"name": "the phonons' Boltzmann equation with three-phonon, four-phonon and isotope scattering but none by electrons, and wave-like tunnelling between branches, on forces from r²SCAN+rVV10", "program": "The DFT code, phono3py 4.13 and FourPhonon 1.3, with our own scripts for the force constants", "known_error": "In our test of r²SCAN+rVV10 near 300 K on 14 crystals of layers or chains, and none of molecules, it was typically a factor of 1.4 from the measured value, and mostly too high. None of those was a metal or a magnet, or held hydrogen."}, "notes": ["The conductivity is a mean over directions, for the perfect lattice as it is at 0 K, whether or not that survives to this temperature.", "The force constants were fitted to the forces in 118 randomly displaced supercells, without the long-range forces of Born charges, which need a gap.", "Across weak bonds the value is the least sure: in three layered crystals, other random supercells moved it by 11 to 24%, and the ratio of the best direction to the worst by up to 37%.", "The strongest bonds set the cubic forces' share, which says little of a loosely held atom.", "The carriers' medians are weighted by the heat that each mode carries, and that of the free path needn't be the product of the other two. These medians follow whichever modes still carry the heat, so more scattering can raise them.", "The carriers' speed along a direction is only its part that way, and the figures that name no direction are of the mean.", "Branches are counted from the lowest at each wavevector.", "The phonons' mesh has 750 wavevectors, and a listed mode's share of the heat is that of all its equivalent wavevectors together. The modes nearest Γ also stand for the longer waves that the mesh misses, so their shares, and those of the lowest frequencies, depend on the mesh.", "Tunnelling between branches is in the conductivity, and is left out of the shares of the heat and of the medians. Tunnelling isn't calculated again for any figure in grains, with one isotope or without four-phonon scattering.", "The grains' walls are taken to scatter every phonon.", "The heat capacity and the diffusivity too are the vibrations' alone.", "The supercells' electrons are smeared by 0.2 eV, which weakens any anomaly that comes from the Fermi surface.", "Wavevectors q are in the reciprocal axes of the conventional cell.", "The values leave out spin–orbit coupling."], "caution": "Some of these results are doubtful; see the notes after them.", "structure": {"cell": {"a": 3.997, "b": 14.731, "c": 13.71}, "sites": [["Hf", "4c", 0, 0.184, 0.25], ["Te", "4c", 0, 0.8335, 0.25], ["Te", "8f", 0, 0.2891, 0.0657], ["Te", "8f", 0, 0.4294, 0.6495]], "relaxed_in": "r²SCAN+rVV10", "starting_structure": "a measured one from the Crystallography Open Database"}, "values": {"conductivity_W_per_m_K": 2.3, "conductivity_by_axis_W_per_m_K": {"a": 4.1, "b": 0.7, "c": 1.9}, "isotopically_pure_conductivity_W_per_m_K": 2.3, "conductivity_in_100_nm_grains_W_per_m_K": 1.7, "lattice_thermal_diffusivity_mm2_per_s": 1.9, "isochoric_heat_capacity_MJ_per_m3_K": 1.2, "heat_carriers": {"median_free_path_nm": 20, "median_speed_km_per_s": 1.5, "median_lifetime_ps": 13, "percent_of_heat_capacity_that_carries_half_the_heat": 3.3}, "heat_carriers_along_the_best_direction": {"median_speed_km_per_s": 1.3, "median_lifetime_ps": 9.6, "percent_of_heat_capacity_that_carries_half_the_heat": 3.3}, "heat_carriers_along_the_worst_direction": {"median_speed_km_per_s": 1.4, "median_lifetime_ps": 74, "percent_of_heat_capacity_that_carries_half_the_heat": 0.1}, "frequency_below_which_heat_is_carried_cm-1": {"50%": 34, "90%": 96}, "percent_of_heat_by_frequency_cm-1": {"0 to 20": 29, "20 to 40": 29, "40 to 60": 16, "60 to 80": 12, "80 to 100": 5, "100 to 120": 4, "over 120": 5}, "percent_of_heat_by_branch": {"1": 20, "2": 16, "3": 13, "4": 10, "5": 6, "6": 3, "7 to 36": 32}, "modes_that_carry_the_most_heat": [{"branch": 3, "at": "q = (1/15, 1/5, 0)", "equivalent_wavevectors": 4, "frequency_cm-1": 19, "speed_km_per_s": 3.1, "lifetime_ps": 50, "percent_of_heat": 2.1}, {"branch": 3, "at": "q = (1/15, 0, 0)", "equivalent_wavevectors": 2, "frequency_cm-1": 19, "speed_km_per_s": 3.3, "lifetime_ps": 58, "percent_of_heat": 1.7}, {"branch": 1, "at": "q = (1/15, 1/5, 1/5)", "equivalent_wavevectors": 8, "frequency_cm-1": 11, "speed_km_per_s": 1.6, "lifetime_ps": 82, "percent_of_heat": 1.6}, {"branch": 2, "at": "q = (1/15, 1/5, 0)", "equivalent_wavevectors": 4, "frequency_cm-1": 10, "speed_km_per_s": 1.7, "lifetime_ps": 100, "percent_of_heat": 1.3}, {"branch": 1, "at": "q = (0, 1/5, 1/5)", "equivalent_wavevectors": 4, "frequency_cm-1": 10, "speed_km_per_s": 1.9, "lifetime_ps": 78, "percent_of_heat": 1.1}, {"branch": 3, "at": "q = (0, 1/5, 0)", "equivalent_wavevectors": 2, "frequency_cm-1": 10, "speed_km_per_s": 2.1, "lifetime_ps": 110, "percent_of_heat": 1.0}, {"branch": 4, "at": "q = (1/15, 1/5, 1/5)", "equivalent_wavevectors": 8, "frequency_cm-1": 25, "speed_km_per_s": 2.6, "lifetime_ps": 20, "percent_of_heat": 1.0}, {"branch": 2, "at": "q = (0, 1/5, 1/5)", "equivalent_wavevectors": 4, "frequency_cm-1": 10, "speed_km_per_s": 1.8, "lifetime_ps": 79, "percent_of_heat": 0.9}], "heat_capacity_weighted_anharmonic_linewidth_percent_of_frequency": 1.4, "cubic_forces_at_classical_thermal_displacements_percent_of_harmonic": 19, "four_phonon_percent_of_heat_carrying_phonons_scattering": 10, "tunnelling_percent_of_conductivity": 3}, "measured": ["The measured thermal conductivity of the lattice is 0.41 W/(m K), along b, at room temperature, by time-domain thermoreflectance, on a single crystal (Feng et al., Advanced Functional Materials, 2020). In this crystal's measurements the axes have been renamed where needed, so that a, b and c should be those of about 3.97, 14.49 and 13.73 Å. The papers and the calculated cell may name them otherwise.", "Defects scatter too, so a real sample's value tends to lie below a perfect crystal's."], "ground_state": {"method": "r²SCAN+rVV10", "program": "dft", "energy_above_hull_meV_per_atom": 0, "magnetic_order": "none"}, "notes_on_the_results": {"notes": ["In r²SCAN+rVV10 the crystal has no gap, or one of under 0.1 eV. Heat that electrons carry, which is most of a good metal's, is left out, and so is their scattering of phonons. In our test, InAs, InSb and black phosphorus, whose calculated gaps are under 0.1 eV, came within 13% of their measured conductivities. Cu, TiC and θ-TaN came within 15% of the lattice's part in published calculations that have that scattering, but W was 4 times as high. Al was about 2 to 3.5 times as high as published even without it. TiN, HfN, TaC and NbC, which were checked for their high values, were 4 to 9 times as high as published lattice parts.", "The conductivity would be 13% higher without four-phonon scattering, and 4% lower in the relaxation-time approximation.", "Our own correction for the longest sound waves, which phono3py's mesh samples poorly, gives 7% of the conductivity.", "In its harmonic spectrum, by frozen waves, a mode at Γ or on the zone's boundary is too soft, beside the calculation's noise, to be sure of its frequency or that it's real.", "The remaining notes are on the crystal's structure and ground state.", "The ground state's bands, in r²SCAN+rVV10, touch or overlap only slightly, and that functional can close a real gap.", "Spin–orbit coupling takes the ground state's density of states at the Fermi level from 0.04 to 0.01 per eV per atom."]}, "run_times": {"this_property": ["Drawing of randomly displaced supercells: 1 s on 4 vCPUs (AMD EPYC).", "r²SCAN+rVV10 single point, 122 runs: from 22 s (36 atoms, 16 k-points) to 2.0 min (60 atoms, 30 k-points) on 16 vCPUs (AMD EPYC), summing to 94 min.", "phono3py and FourPhonon, phonon Boltzmann transport with three-phonon scattering and randomly sampled four-phonon processes, after a fit of force constants to given forces (12 atoms, 750 three-phonon q-points): 4.3 min on 16 vCPUs (AMD EPYC).", "Together these used 26 vCPU-hours."]}}